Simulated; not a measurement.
{"formula": "CdCoF6", "space_group": "R-3", "property": "band gap", "method": {"name": "HSE06, without phonons or spin–orbit coupling", "program": "dft", "known_error": "In our tests on 44 magnetic insulators of 3d metals, HSE06 missed the measured gap, mostly an edge of absorption, by 0.7 eV on average, and was usually too wide."}, "notes": ["Whether the gap is direct is judged in the zone of the magnetic cell, which is twice as large as the crystal's primitive cell and folds its bands.", "Excitations within a partly filled d shell can absorb light far below this gap.", "The remaining notes are on the crystal's structure and ground state.", "r²SCAN+U can choose the wrong magnetic order, or give one to a crystal that really has none."], "caution": "The crystal's structure or ground state is in some doubt; see the notes after the results.", "structure": {"cell": {"a": 5.021, "c": 13.726}, "sites": [["Cd", "3a", 0, 0, 0], ["Co", "3b", 0, 0, 0.5], ["F", "18f", 0.0145, 0.2982, 0.4253]], "relaxed_in": "r²SCAN+U (U = 2.3 eV on Co)", "starting_structure": "a calculated one, made by putting other elements into a structure from the Materials Project or the Crystallography Open Database and relaxing it with the learned potential PET-OMat"}, "values": {"band_gap_eV": 3.69, "gap_type": "indirect", "least_direct_gap_eV": 3.76, "sizes_of_the_largest_moments_within_atomic_spheres_μB": {"Co": 0.93}}, "ground_state": {"method": "r²SCAN+U", "program": "dft", "energy_above_hull_meV_per_atom": 0, "band_gap_eV": 2.11, "magnetic_order": "antiferromagnetic", "kind_of_order_is_decided_in_this_method": false}, "notes_on_the_results": {"notes": ["The remaining notes are on the crystal's structure and ground state.", "The magnetic order is undecided, since the lowest states are too close to rank with confidence.", "The gap depends on the order: in r²SCAN+U and on the same k-points, another state, with a net moment of 1.0 μB per formula unit, has a gap that is 0.08 eV narrower."]}, "run_times": {"this_property": ["HSE06 single point (16 atoms, 32 k-points, spin-polarised): 23 s on 16 vCPUs (AMD EPYC)."]}}